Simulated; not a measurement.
{"formula": "Fr2CeAgI6", "space_group": "Fm-3m", "property": "band gap", "method": {"name": "HSE06, without phonons or spin–orbit coupling", "program": "dft", "known_error": "We have no test on such magnets, and in our tests on 44 magnetic insulators of 3d metals HSE06 missed the measured gap by 0.7 eV on average."}, "notes": ["The least direct gap is taken within one spin.", "Spin–orbit coupling, which is left out, may narrow this gap.", "In our tests on 207 iodides, it took 0.2 eV off the gap in the median, and up to 0.5.", "The remaining notes are on the crystal's structure and ground state.", "Nearly all the compounds of Fr from which the hull is built are copies of like elements' compounds, so a missing competing phase is likelier than usual.", "r²SCAN+U can choose the wrong magnetic order, or give one to a crystal that really has none."], "caution": "The crystal's structure or ground state is in some doubt; see the notes after the results.", "values": {"band_gap_eV": 3.79, "gap_type": "between opposite spins", "valence_top_at": "L", "conduction_bottom_at": "X", "least_direct_gap_eV": 3.94, "least_direct_gap_at": "L", "band_gap_with_spin_orbit_eV": null, "sizes_of_the_largest_moments_within_atomic_spheres_μB": {"Ce": 1.01}}, "structure": {"cell": {"a": 12.316}, "sites": [["Fr", "8c", 0.25, 0.25, 0.25], ["Ag", "4a", 0, 0, 0], ["Ce", "4b", 0.5, 0.5, 0.5], ["I", "24e", 0.2461, 0, 0]], "relaxed_in": "r²SCAN+U (U = 1 eV on Ce)", "starting_structure": "a guess, made by putting other elements into another crystal's structure, with its cell estimated from like compounds, by learned potentials and a fit to DFT's volumes"}, "ground_state": {"method": "r²SCAN+U", "program": "dft", "energy_above_hull_meV_per_atom": 9, "band_gap_eV": 2.03, "band_gap_with_spin_orbit_eV": 1.99, "magnetic_order": "ferromagnetic", "kind_of_order_is_decided_in_this_method": false}, "notes_on_the_results": {"notes": ["The valence top is in the minority spin, and the conduction bottom in the other.", "HSE06 with spin–orbit coupling isn't set up here for magnets. The change that the coupling makes in r²SCAN+U would leave a gap of 3.75 eV, but what it does to this partly filled shell there needn't hold in HSE06.", "The remaining notes are on the crystal's structure and ground state.", "The magnetic order is undecided, since the lowest states are too close to rank with confidence. The spins lie 8.7 Å or more apart and hardly couple, so they would be paramagnetic at all but the lowest temperatures."]}, "run_times": {"this_property": ["HSE06 single point with band energies (10 atoms, 2×2×2 k-mesh, bands at 1 k-point, spin-polarised): 88 s on 32 vCPUs (Intel Xeon)."]}}